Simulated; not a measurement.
{"property": "capture of carriers at a defect's level", "host": "wurtzite ZnO", "formula": "ZnO", "space_group": "P6_3mc", "defect": "Cu on a site of Zn next to F on a site of O", "symbol": "Cu_Zn–F_O", "level": "(+1/0)", "series": ["Capture at the levels of Cu_Zn–F_O in wurtzite ZnO", "Capture at the (+1/0) level of Cu_Zn in wurtzite ZnO, alone and with a neighbouring defect", "Capture at the (+1/0) level of F_O in wurtzite ZnO, alone and with a neighbouring defect"], "method": "Every value is calculated by DFT, and not measured, in our plane-wave PAW DFT code. Each is under its method's name: the screened hybrid HSE06; DD-r²SCAN, which is r²SCAN with a share of 1/ε∞ = 0.229 of unscreened exact exchange; the middle-range hybrid HISS; or plain r²SCAN, whose gap is too narrow. The cell has 140 sites, on r²SCAN's lattice, with one mean-value k-point and smooth cutoffs centred on 510 eV (HSE06 and HISS) and 570 eV (DD-r²SCAN and r²SCAN). Each charge's start came from a search of many sites, shapes and spins in r²SCAN and HSE06, on an earlier build. HSE06 relaxed those starts. To find two states that a downhill path joins, one charge's structure is then given the other charge and relaxed. Each method relaxed both states at those spins, and followed each along the line through the minima, with closed shells kept unpolarised. Lower electronic states were searched for at both minima's structures, and not at the other points. The points take a looser SCF tolerance than the default, which moved a test's energy by under 0.2 meV. Where the carrier leaves its orbital on the defect, the difference of the two curves is extended as a straight line. Levels have Kumagai and Oba's correction (Phys. Rev. B 89, 195205), and count from that method's own band edges. The ions beyond the cell are added, as a second vibration that a point charge displaces, to the relaxation energies, Huang–Rhys factors, light, barriers and cross-sections. Cross-sections follow Alkauskas, Yan and Van de Walle (Phys. Rev. B 90, 075202), on each method's anharmonic curves. All take HSE06's electron–phonon coupling with the bands within 26 meV of the edge, uncorrected for the cell's charge, and a point charge's Sommerfeld factor at HSE06's harmonic mean mass. That analysis is by our own code. There is no spin–orbit coupling, dispersion term, vibrational entropy or narrowing of the gap by vibrations.", "lab_check": {"result": "This kind missed most of the marks that were set before it was compared with measurements. Only its levels passed. The figures are HSE06's, mostly for Si, Ge and GaN, and no gate oxide or silicon nitride was checked.", "levels": "Passed in HSE06 and DD-r²SCAN, and missed in the other two. 55 of 57 were found, and missed by 0.13 eV on average (10% of the gap), and by up to 0.67. DD-r²SCAN's missed by 0.13, HISS's by 0.18 and r²SCAN's by 0.28. Differences within a host missed by 0.14 eV, which is 90% of their mean size, though those over 0.2 eV had the right sign in 93% of pairs. The only three in oxides (Ga₂O₃ and ZnO) were all about 0.4 eV too shallow (34 to 71% of their depth). HSE06's gaps of GaN and AlN are 8% too narrow, and the other hybrids' 5 to 16% too wide. Oxides' gaps may be further off.", "relaxation_energies": "Missed. 20 were too large by 0.17 eV on average (53% of the measured mean), as an offset and not a factor, and the other hybrids' were larger still. In GaN about 0.07 eV of that comes from how the measured ones are defined. Changes within a host were good to 28%, and those over 0.1 eV had the right sign in 96% of pairs. Ten phonon energies were 37% too low, largely as they leave out the ions beyond the cell.", "light": "Missed. All 16 energies were too low, by 0.45 eV on average (17%; DD-r²SCAN's missed by 12% and HISS's by 11%) and by up to 1.3 in ZnO, though changes over 0.2 eV within a host all had the right sign. Ten widths in GaN were within 11% on average, but their order was unreliable.", "cross_sections": "Missed badly. 30 of 44 got a value. The 16 that release under three times their relaxation energy were off by a median factor of 10, and by up to 10⁵. The other 14 were off by a median factor of about 6,000, and by up to 10¹⁰ or more, nearly all too low, as were all 7 at attractive centres.", "barriers": "Missed. The cross-sections' own had a value for only 11, which missed by 0.02 eV on average, or as much as their size. Of the 16 classical barriers on the curves, 8 were under 0.1 eV, and the rest were 0.12 to 2.3 eV. So a high barrier or a small cross-section here doesn't show that the real capture is slow."}, "known_error": "A random sample, of 69 levels of 25 defects, was repeated in HSE06 in a cell about twice as large, at one k-point. In gaps over 2 eV the levels moved by 0.3% of the gap on average, the relaxation energies by 1.5% of their mean and the barriers by 5% of theirs. In narrower gaps those were 1.3%, 7% and 27%, the last mostly in a few cases. Cross-sections typically moved under twofold, but at worst by over 10⁵ (in Ge). By the later, fuller set of those repeats, about one in nine distances between the minima, and one in seven Huang–Rhys factors, moved by 10% or more. Searching 26 crossings in all coordinates changed their barriers by about 20% of their mean, and lowered 5 by over 0.1 eV. In a small cell, VASP's HSE06 repeated 172 sums of the two relaxation energies to 0.3% of their mean in the wider gaps, and to 0.5% in the narrower. In one more it ended in another electronic state, and was 55% higher. A barrier that rests on an extended curve is rough. Searching 61 defects again, with three times the random moves, found a lower state at 7 of their 183 stable charges (4%).", "definitions": "Q is the mass-weighted distance along the straight line from the higher charge's minimum (x = 0) to the lower's (x = 1). A charge's relaxation energy is its energy at the other's structure above its own minimum. Its phonon energy is from the cell's curvature along Q about that minimum, and its Huang–Rhys factor counts the phonons in its relaxation. A barrier on the curves is the least classical energy at which the two states meet, with the carrier at its band's edge. Tunnelling or a crossing off the line can make a real activation energy far lower, and a repulsive centre's field adds to it. Marcus's is (released − λ)²/4λ, for the mean relaxation energy λ, where the two are within twofold. A capture is inverted if it releases more than the final charge's relaxation energy. Light's energies are vertical ones, between the level and that band's edge. They're given where they lie in the gap and both charges keep the carrier on the defect, and don't show that it glows. A width is at half height, for a Gaussian. It takes one vibration along the line for all those in the cell, and so is narrower than they would give wherever soft and stiff ones both take part. A cross-section is for direct capture by many phonons alone, into one final structure, and is the coefficient over √(3kT/m), with the density-of-states mass. It leaves out capture through excited or hydrogen-like states, other vibrations, Auger capture and light, so a real one can be far larger. The carrier is taken to be in its band, though many oxides trap holes by themselves. A host's atom between the sites, with an empty site beside it, has sometimes just swung aside by about 1 Å, with its bonds whole. A small v is a vacancy.", "notes_with_values_in_HSE06_unless_they_name_another_method": ["Some of these results are doubtful; see the notes after them."], "band_gap_eV": {"HSE06": 2.54, "DD-r²SCAN": 3.35, "HISS": 3.46, "r²SCAN": 1.26}, "level_above_valence_band_eV": {"HSE06": 2.15, "DD-r²SCAN": 2.73, "HISS": 2.6, "r²SCAN": 1.12}, "distance_between_the_minima_u½Å": {"HSE06": 2.34, "DD-r²SCAN": 2.32, "HISS": 2.11, "r²SCAN": 2.65}, "longest_move_of_an_atom_Å": {"HSE06": 0.21, "DD-r²SCAN": 0.2, "HISS": 0.23, "r²SCAN": 0.26}, "part_of_each_relaxation_energy_from_ions_beyond_the_cell_eV": 0.21, "states": [{"charge": 1, "net_spin_μB": 1, "structure_in_HSE06": "One Cu lies 0.40 Å from a 4-fold site of Zn, with 3 O at 1.87 to 1.90 Å. One F lies on a 4-fold site of O, with 3 Zn at 2.10 to 2.13 Å and 1 Cu at 2.47 Å. Those two atoms are 2.47 Å apart.", "relaxation_energy_eV": {"HSE06": 0.97, "DD-r²SCAN": 1.02, "HISS": 1.03, "r²SCAN": 0.77}, "phonon_energy_meV": {"HSE06": 39, "DD-r²SCAN": 40, "HISS": 41, "r²SCAN": 31}, "Huang_Rhys_factor": {"HSE06": 23.0, "DD-r²SCAN": 23.0, "HISS": 23.0, "r²SCAN": 21.0}}, {"charge": 0, "net_spin_μB": 0, "structure_in_HSE06": "One Cu lies 0.56 Å from a 4-fold site of Zn, with 3 O at 1.91 to 2.20 Å. One F lies on a 4-fold site of O, with 3 Zn at 2.06 to 2.08 Å. Those two atoms are 2.72 Å apart.", "relaxation_energy_eV": {"HSE06": 0.83, "DD-r²SCAN": 0.88, "HISS": 0.97, "r²SCAN": 0.54}, "phonon_energy_meV": {"HSE06": 30, "DD-r²SCAN": 31, "HISS": 37, "r²SCAN": 21}, "Huang_Rhys_factor": {"HSE06": 24.0, "DD-r²SCAN": 25.0, "HISS": 24.0, "r²SCAN": 19.0}}], "electron_capture": {"reaction": "Cu_Zn–F_O(+1) + e⁻ → Cu_Zn–F_O(0)", "centre": "attractive", "energy_released_eV": {"HSE06": 0.4, "DD-r²SCAN": 0.62, "HISS": 0.86, "r²SCAN": 0.14}, "barrier_on_the_curves_eV": {"HSE06": 0.07, "DD-r²SCAN": 0.02, "HISS": 0.0, "r²SCAN": 0.09}, "Marcus's_barrier_eV": {"HSE06": 0.07, "DD-r²SCAN": 0.03, "HISS": 0.0, "r²SCAN": 0.1}, "absorbed_light_that_frees_the_carrier_eV": {"HSE06": 1.37, "DD-r²SCAN": 1.63, "HISS": 1.89, "r²SCAN": 0.91}, "direct_multiphonon_cross_section_at_300_K_cm²": {"HSE06": 1.3e-14, "DD-r²SCAN": 6.8e-14, "r²SCAN": 7.1e-15}, "its_range_among_the_hybrids_in_decades": 0.7, "in_HSE06": {"coupling_eV_per_u½Å": 0.054, "coupling_taken_at": "Cu_Zn–F_O(0)", "Sommerfeld_factor_at_300_K": 8.9, "coefficient_at_300_K_cm³_per_s": 3.1e-07, "cross_section_cm²": {"150 K": 1.3e-14, "450 K": 1.4e-14}, "its_activation_energy_near_300_K_eV": 0.0}}, "hole_capture": {"reaction": "Cu_Zn–F_O(0) + h⁺ → Cu_Zn–F_O(+1)", "centre": "neutral", "energy_released_eV": {"HSE06": 2.15, "DD-r²SCAN": 2.73, "HISS": 2.6, "r²SCAN": 1.12}, "barrier_rests_on_an_extended_curve_in": "r²SCAN", "barrier_on_the_curves_eV": {"r²SCAN": 0.04}, "Marcus's_barrier_eV": {"HSE06": 0.43, "DD-r²SCAN": 0.85, "HISS": 0.64, "r²SCAN": 0.08}, "emitted_light_eV": {"HSE06": 1.18, "DD-r²SCAN": 1.72, "HISS": 1.57, "r²SCAN": 0.35}, "its_width_at_0_K_eV": {"HSE06": 0.46, "DD-r²SCAN": 0.48, "HISS": 0.5}, "doubts_on_the_cross_section": "With the coupling at Cu_Zn–F_O(0) instead, HSE06 gives 3.3e-22 cm².", "direct_multiphonon_cross_section_at_300_K_cm²": {"HSE06": 1.1e-19, "DD-r²SCAN": 1.9e-23, "r²SCAN": 6e-16}, "its_range_among_the_hybrids_in_decades": 3.8, "in_HSE06": {"coupling_eV_per_u½Å": 0.0082, "coupling_taken_at": "Cu_Zn–F_O(+1)", "Sommerfeld_factor_at_300_K": 1.0, "coefficient_at_300_K_cm³_per_s": 9.8e-13, "cross_section_cm²": {"150 K": 1.2e-20, "450 K": 7.2e-19}, "its_activation_energy_near_300_K_eV": 0.11}}, "agreement_between_methods": {"the_level_lies": {"in the gap's upper half": "HSE06, DD-r²SCAN, HISS and r²SCAN"}, "the_lower_barrier_on_the_curves_is": {"the electron's": "HSE06, DD-r²SCAN and HISS", "the hole's": "r²SCAN"}, "the_electron's_capture_is": {"not inverted": "HSE06, DD-r²SCAN, HISS and r²SCAN"}, "the_hole's_capture_is": {"inverted": "HSE06, DD-r²SCAN, HISS and r²SCAN"}, "range_of_λ_among_the_hybrids_as_percent_of_its_mean": 10}, "atoms_in_HSE06": {"orbital_that_takes_the_carrier": "By Löwdin's projections at x = 0.5 and one k-point, which can make like atoms differ, it has 71% on Cu1 (mostly d), 11% on O3 (mostly p), 6% on O1 (mostly p) and 6% on O2 (mostly p), and 1% on the half of the atoms that is furthest from the defect.", "bonds_and_near_distances_that_change_most_Å_from_+1_to_0": ["O3–Cu1 1.899 → 2.198", "Zn8–O3 1.990 → 1.920", "O3–Zn4 2.000 → 1.931", "Zn5–O3 2.000 → 1.932", "Zn6–O1 2.007 → 1.950", "Zn7–O2 2.007 → 1.950"], "columns": "atom | place at x = 0, in Å from the defect's middle | move to x = 1, in Å | moments at x = 0 and 1, in μB | Bader charges likewise", "nearest_atoms": ["Cu1 | -1.03 0.59 0.35 | -0.13 0.08 -0.14 | 0.76 0.00 | 1.21 0.66", "F1 | 1.03 -0.59 -0.35 | 0.11 -0.07 -0.04 | 0.00 0.00 | -0.81 -0.81", "O1 | -0.65 2.32 -0.27 | 0.01 0.11 -0.05 | 0.06 0.00 | -1.28 -1.28", "O2 | -2.33 -0.60 -0.27 | -0.09 -0.06 -0.05 | 0.06 0.00 | -1.28 -1.28", "O3 | -0.72 0.42 2.21 | 0.03 -0.02 0.13 | 0.09 0.00 | -1.26 -1.30", "Zn1 | 0.94 -2.57 0.36 | 0.00 0.01 0.01 | 0.00 0.00 | 1.33 1.33", "Zn2 | 2.69 0.48 0.37 | -0.01 0.00 0.01 | 0.00 0.00 | 1.33 1.33", "Zn3 | 0.94 -0.55 -2.47 | -0.02 0.01 0.02 | 0.00 0.00 | 1.33 1.33", "Zn4 | -2.32 -0.55 2.93 | 0.03 0.02 -0.02 | 0.00 0.00 | 1.31 1.30", "Zn5 | -0.68 2.28 2.93 | 0.00 -0.04 -0.02 | 0.00 0.00 | 1.31 1.30", "Zn6 | -0.67 2.29 -2.28 | -0.01 -0.01 0.01 | 0.01 0.00 | 1.31 1.31", "Zn7 | -2.32 -0.56 -2.28 | 0.01 0.01 0.01 | 0.01 0.00 | 1.31 1.31", "Zn8 | 0.90 -0.52 2.89 | -0.01 0.00 0.02 | 0.01 0.00 | 1.32 1.31"]}, "curves_in_HSE06": {"columns": "x | Q in u½Å | the cell's energy in eV above its own minimum, of Cu_Zn–F_O(+1) | of Cu_Zn–F_O(0). Brackets mark a point that the curve leaves out, as one charge's electrons are changing their state there or before it, and a dash one that wasn't obtained.", "points": ["-1.32 | -3.09 | 2.650 | (4.237)", "-1.03 | -2.41 | 1.444 | (2.961)", "-0.72 | -1.69 | 0.640 | 1.992", "-0.40 | -0.93 | 0.174 | 1.252", "0.00 | 0.00 | 0.000 | 0.621", "0.25 | 0.58 | 0.056 | 0.343", "0.50 | 1.17 | 0.212 | 0.149", "0.75 | 1.75 | 0.450 | 0.037", "1.00 | 2.34 | 0.758 | 0.000", "1.49 | 3.48 | 1.517 | 0.131", "2.05 | 4.79 | 2.590 | 0.585", "2.65 | 6.19 | (3.672) | 1.384", "3.30 | 7.71 | – | 2.581"]}, "host_crystal": {"primitive_cell_Å": ["3.2354 0.0000 0.0000", "-1.6177 2.8020 0.0000", "0.0000 0.0000 5.2115"], "supercell_matrix": [[2, 4, -1], [1, -3, -1], [-4, -3, -1]], "nearest_image_Å": 12.4, "means_over_directions_in_r²SCAN": {"optical_permittivity": 4.36, "static_permittivity": 9.08, "mean_longitudinal_optical_phonon_meV": 70}, "masses_of_one_band_and_valley_in_HSE06": {"electron": {"density_of_states": 0.25, "harmonic_mean": 0.25}, "hole": {"density_of_states": 1.7, "harmonic_mean": 0.7}}}, "notes_on_the_results": {"notes_with_values_in_HSE06_unless_they_name_another_method": ["In HISS an atom ended over 0.25 Å from its start, so the values are for another structure than HSE06's."]}, "run_times": ["HSE06 relaxation and search for lower electronic states in our DFT code, 3 runs (140 atoms): 20 to 57 s each on one H100.", "HSE06 in our DFT code: both charges' relaxations, the points of both curves, and the searches for lower electronic states (140 atoms): 201 s on one H100.", "HSE06 relaxation of the perfect supercell, and band edges in the primitive cell, in our DFT code (140 atoms): 13 s on one H200.", "HSE06 electron–phonon couplings with the band edges in our DFT code (140 atoms): 140 s on one H100.", "DD-r²SCAN in our DFT code: both charges' relaxations, the points of both curves, and the searches for lower electronic states (140 atoms): 260 s on one H100.", "DD-r²SCAN relaxation of the perfect supercell, and band edges in the primitive cell, in our DFT code (140 atoms): 16 s on one H100.", "HISS in our DFT code: both charges' relaxations, the points of both curves, and the searches for lower electronic states (140 atoms): 275 s on one H100.", "HISS relaxation of the perfect supercell, and band edges in the primitive cell, in our DFT code (140 atoms): 26 s on one H200.", "r²SCAN in our DFT code: both charges' relaxations, the points of both curves, and the searches for lower electronic states (140 atoms): 971 s on 32 vCPUs (AMD EPYC 9755).", "r²SCAN relaxation of the perfect supercell, and band edges in the primitive cell, in our DFT code (140 atoms): 19 s on 32 vCPUs (AMD EPYC 9755)."]}